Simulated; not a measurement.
{"reaction": "IrBr3 → IrBr2 + Br", "what": "Loss of Br from iridium tribromide as a radical, in the gas", "about": "Each species is calculated as one uncharged molecule in vacuum, in its lowest form found, whatever its form in a real solid, liquid or vapour. Molecules are chosen to fill series, and some have never been made.", "series": ["Loss of Br from MBr3 as a radical, in the gas", "Loss of X from IrX3 as a radical, in the gas", "Loss of Br from IrBrₙ as a radical, in the gas"], "method": {"program": "The DFT code, in Gaussian basis sets, with all electrons and scalar relativity (X2C).", "structures": "Shapes, conformers and spins were searched with the learned potential OrbMol-v2. The lowest few of each spin were then relaxed in PBE0-D3(BJ), which also gave the harmonic vibrations. That used x2c-TZVPPall on C and H, and the energies' basis on other atoms.", "energies": "Single points on those structures, each with a search for lower electronic states, in x2c-TZVPPall (quadruple zeta from K on) with added diffuse functions, and with no counterpoise correction. Open shells are unrestricted, and so is a singlet where that lowers it. Each species has the spin that is lowest in ωB97M-V, which is the main method. ωB97M(2) is a double hybrid. Its second-order term can fail badly for a partly filled d shell, above all in the first row.", "CCSD(T)": "On restricted Hartree–Fock orbitals, in x2c-TZVPPall, plus MP2's change on going to x2c-QZVPPall with added diffuse functions. Hf to Hg instead have cc-pwCVTZ-PP and cc-pwCVQZ-PP, with core potentials. The valence is correlated, with any shells just under it, and the rest is frozen. It isn't extrapolated to a complete basis. Where CCSD(T)'s reference wasn't Hartree–Fock's lowest determinant, both runs of MP2 kept that reference, by maximum overlap. ", "thermal_terms": "An ideal gas at 1 bar, of rigid rotors with PBE0-D3(BJ)'s unscaled harmonic vibrations. The entropy of modes under about 100 cm⁻¹ is damped by Grimme's formula. Only one conformer counts, so entropies and free energies of floppy molecules are rough. All the methods share these terms, and the spin–orbit shift.", "charges_and_bond_orders": "Intrinsic charges and spin populations come from the DFT code's own form of intrinsic atomic orbitals, and bond orders are Wiberg–Mayer indices in similar orbitals.", "spin_orbit_coupling": "Its shift is that of self-consistent two-component PBE0, in a triple-zeta basis with spin–orbit core potentials on heavy atoms. A light degenerate radical has its first-order lowering instead, and a free F, Cl or Br atom has its hydride's shift plus that lowering (an atom's from the DFT code's built-in PBE atom)."}, "check_against_measurements": "This reaction counts as unchecked, as the check had too few cases like it. On 30 measured transition metals' bond enthalpies (nearly all to F, Cl or methyl, and none of them to Zr or Hf), ωB97M-V is off by a mean of 18 kJ/mol (4.8%), and passes the marks that were set beforehand.", "check_of_the_search": "Of 139 random reactions that were searched again, with 2.5 times the effort and other random starts, 0 of 263 species and 2 of 32 saddles came out over 4 kJ/mol lower. The largest fall in a barrier was 41 kJ/mol (13%). The reaction enthalpies moved by a mean of 0.1 kJ/mol (0.04%). That leaves out 1 whose repeat hadn't ended.", "doubts": ["Some of these results are doubtful; see the notes after them."], "products_less_reactants": {"enthalpy_at_298_K_kJ_per_mol": {"ωB97M-V": 176.4, "PBE0-D3(BJ)": 208.5, "r²SCAN-D4": 223.5, "ωB97M(2)": 210.0, "CCSD(T)": 196.1}, "agreement": "The 5 values agree on its sign. They span 47 kJ/mol, or 27% of ωB97M-V's.", "its_parts_kJ_per_mol": {"ωB97M-V electronic energy": 196.7, "spin–orbit shift": -19.9, "PBE0-D3(BJ) zero-point energy": -2.3, "heating to 298 K": 1.9}, "PBE0-D3(BJ)_entropy_at_298_K_J_per_mol_K": 104, "ωB97M-V_Gibbs_energy_at_1_bar_kJ_per_mol": {"298 K": 145, "500 K": 124, "700 K": 102}, "D3(BJ)_dispersion's_part_of_PBE0's_value_kJ_per_mol": 7.8}, "the_broken_bond_in_PBE0-D3(BJ)": {"ligand": "Br", "distances_Å": {"Ir–Br": 2.311}, "bond_order": 0.98, "relaxed_force_constant_N_per_m": 269, "ligand's_intrinsic_charge_e": -0.15, "ligand's_Bader_charge_e": -0.17, "electronic_energy_to_part_the_unrelaxed_fragments_kJ_per_mol": 240, "their_relaxation_afterwards_kJ_per_mol": {"the rest": -13, "the ligand": 0}}, "ceilings_on_the_rate": {"method": "A rough ceiling, as no path was searched: the equilibrium constant, times the rate at which the two products would rejoin if every collision of hard spheres 5 Å across did so, and at most kT/h. A barrier to rejoining, a change of spin or the need to line up makes the real rate lower, perhaps by powers of ten. It's the forward rate alone, in the high-pressure limit, so a small molecule at a reactor's pressure can be far slower, and a surface far faster. The rates aren't checked against measurements, and an error of 10 kJ/mol changes one 8-fold at 300 °C. The methods share their entropies, whose error can be tenfold too, and isn't in the spread.", "200 °C": {"log10_of_the_rate_per_s": {"ωB97M-V": -4.3, "PBE0-D3(BJ)": -7.9, "r²SCAN-D4": -9.5, "ωB97M(2)": -8.0, "CCSD(T)": -6.5}, "spread_across_methods_in_powers_of_ten": 5.2, "in_ωB97M-V": {"set_by": "the products' parting", "ΔH_kJ_per_mol": 177, "log10_of_the_prefactor_of_exp(−ΔH/RT)_per_s": 15.2}}, "300 °C": {"log10_of_the_rate_per_s": {"ωB97M-V": -0.9, "PBE0-D3(BJ)": -3.8, "r²SCAN-D4": -5.2, "ωB97M(2)": -4.0, "CCSD(T)": -2.7}, "spread_across_methods_in_powers_of_ten": 4.3, "in_ωB97M-V": {"set_by": "the products' parting", "ΔH_kJ_per_mol": 177, "log10_of_the_prefactor_of_exp(−ΔH/RT)_per_s": 15.2}}, "400 °C": {"log10_of_the_rate_per_s": {"ωB97M-V": 1.4, "PBE0-D3(BJ)": -1.0, "r²SCAN-D4": -2.2, "ωB97M(2)": -1.2, "CCSD(T)": -0.1}, "spread_across_methods_in_powers_of_ten": 3.7, "in_ωB97M-V": {"set_by": "the products' parting", "ΔH_kJ_per_mol": 177, "log10_of_the_prefactor_of_exp(−ΔH/RT)_per_s": 15.2}}}, "species": [{"species": "IrBr3", "name": "iridium tribromide", "formula": "Br3Ir", "spin": "triplet", "⟨S²⟩_in_ωB97M-V": 2.018, "spins_tried": ["singlet", "triplet", "quintet"], "electronic_energies_of_other_low_spins_over_this_one_kJ_per_mol": {"singlet": {"ωB97M-V": 18.6, "PBE0-D3(BJ)": 19.7, "r²SCAN-D4": 20.4, "ωB97M(2)": 8.2}, "quintet": {"ωB97M-V": 27.7, "PBE0-D3(BJ)": 26.5, "r²SCAN-D4": 23.5, "ωB97M(2)": 39.5}}, "starts_relaxed": {"by the learned potential": 54, "by DFT, until clearly higher": 15}, "in_PBE0-D3(BJ)": {"bonds_to_the_centre": [{"ligand": "Br", "count": 3, "distances_Å": {"Ir–Br": 2.311}, "bond_order": 0.98, "relaxed_force_constant_N_per_m": 269, "ligand's_intrinsic_charge_e": -0.15}], "angles_degrees": {"Br–Ir–Br": [104, 152]}, "centre's_charge_e": {"intrinsic": 0.62, "Bader": 0.69}, "centre's_intrinsic_spin_population": 1.35, "dipole_moment_D": 0.68, "highest_filled_level_eV": -7.28, "orbital_gap_eV": 2.72, "zero_point_energy_kJ_per_mol": 6.2, "entropy_at_298_K_J_per_mol_K": 382, "strongest_harmonic_infrared_bands_[cm⁻¹,km/mol]": [[253, 2], [286, 9], [297, 66]], "atoms_Å": "Ir 0.000 0.000 0.000; Br -2.226 -0.618 -0.037; Br 0.649 -0.350 2.186; Br 0.443 0.654 -2.167"}}, {"species": "IrBr2", "name": "iridium dibromide", "formula": "Br2Ir", "spin": "quartet", "⟨S²⟩_in_ωB97M-V": 3.762, "spins_tried": ["doublet", "quartet"], "electronic_energies_of_other_low_spins_over_this_one_kJ_per_mol": {"broken-symmetry doublet (a mixture of spins, with ⟨S²⟩ = 1.59 in ωB97M-V)": {"ωB97M-V": 57.5, "PBE0-D3(BJ)": 51.3, "r²SCAN-D4": 42.1, "ωB97M(2)": 49.9}}, "starts_relaxed": {"by the learned potential": 18, "by DFT, until clearly higher": 6}, "in_PBE0-D3(BJ)": {"bonds_to_the_centre": [{"ligand": "Br", "count": 2, "distances_Å": {"Ir–Br": 2.308}, "bond_order": 0.94, "relaxed_force_constant_N_per_m": 266, "ligand's_intrinsic_charge_e": -0.29}], "angles_degrees": {"Br–Ir–Br": [180]}, "centre's_charge_e": {"intrinsic": 0.59, "Bader": 0.6}, "centre's_intrinsic_spin_population": 2.39, "dipole_moment_D": 0.0, "highest_filled_level_eV": -7.74, "orbital_gap_eV": 3.27, "zero_point_energy_kJ_per_mol": 3.9, "entropy_at_298_K_J_per_mol_K": 311, "strongest_harmonic_infrared_bands_[cm⁻¹,km/mol]": [[308, 61]], "atoms_Å": "Ir 0.000 0.000 0.000; Br -1.168 -1.928 -0.495; Br 1.169 1.928 0.495"}}, {"species": "Br", "name": "bromine atom", "formula": "Br", "smiles": "[Br]", "spin": "doublet", "⟨S²⟩_in_ωB97M-V": 0.752}], "notes_on_the_results": {"doubts": ["In ωB97M-V the singlet of IrBr3 is only 19 kJ/mol higher, which is too little to be sure of its spin.", "IrBr2 has a degenerate ground state, whose spin–orbit lowering (about 44 kJ/mol to first order) is treated only roughly, and may be missed in part or wholly. Every method shares that error.", "The DFT code warned of IrBr3 in CCSD(T) (reference not lowest), so that method's value is less sure."]}, "run_times": ["search over shapes, conformers and spins, with the learned potential OrbMol-v2, 2 runs (3 to 4 atoms): 14 to 29 s each on 4 vCPUs (AMD EPYC).", "PBE0-D3(BJ) relaxations and vibrations, in the DFT code, 3 runs (1 to 4 atoms): 7 to 11,119 s each on 4 vCPUs (AMD EPYC, Intel Xeon).", "single points in four functionals, with PBE0's charges and bond orders, in the DFT code, 6 runs (1 to 4 atoms): 12 to 985 s each on 4 vCPUs (AMD EPYC, Intel Xeon).", "PBE0 single points without and with spin–orbit coupling, in the DFT code, 3 runs (2 to 4 atoms): 3 to 115 s each on 4 vCPUs (AMD EPYC).", "CCSD(T) in a triple-zeta basis, and MP2 in a quadruple-zeta one, in the DFT code, 2 runs (4 atoms): 1,840 to 2,771 s each on 16 vCPUs (AMD EPYC, Intel Xeon).", "CCSD(T) in a triple-zeta basis, and MP2 in a quadruple-zeta one, in the DFT code (3 atoms): 191 s on 8 vCPUs (AMD EPYC).", "CCSD(T) in a triple-zeta basis, and MP2 in a quadruple-zeta one, in the DFT code (1 atoms): 4 s on 4 vCPUs (AMD EPYC).", "PBE0-D3(BJ) single points of the two unrelaxed fragments, in the DFT code (3 atoms): 40 s on 4 vCPUs (AMD EPYC)."]}